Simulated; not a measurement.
{"formula": "C20H22B2N2O14", "space_group": "P-1", "property": "refractive index and optical absorption", "method": {"name": "r²SCAN+rVV10 by independent particles, moved to HSE06's gap, without excitons, local fields, phonons or spin–orbit coupling", "program": "dft", "known_error": "In our tests on three crystals of molecules or rare-gas atoms the refractive index was 6 to 9% too high, partly because their relaxed cells are denser than the measured ones."}, "notes": ["Local fields, which are strong in a molecule or a molecular ion, would lower the index most along its bonds, and can halve the birefringence, though they hardly changed a carbonate's.", "The onsets rest on HSE06's gap, which is too narrow in such crystals, and leave out excitons, which lower a real edge and so take back much of that error, or reverse it. In our two tests, that gap lay 0.3 and 0.4 eV above the measured edge of absorption.", "Coordinates of k are in the reciprocal axes of the conventional cell.", "The remaining notes are on the crystal's structure and ground state.", "In a crystal of molecules, the gap in r²SCAN+rVV10 was typically 35 to 45% narrower than by G₀W₀ in our tests."], "structure": {"cell": {"a": 3.545, "b": 10.158, "c": 15.127, "alpha": 103.14, "beta": 90.65, "gamma": 99.06}, "sites": [["C", "2i", 0.0014, 0.0345, 0.3202], ["C", "2i", 0.0167, 0.6304, 0.0495], ["C", "2i", 0.0527, 0.3071, 0.4037], ["C", "2i", 0.0913, 0.7435, 0.6845], ["C", "2i", 0.1126, 0.399, 0.0414], ["C", "2i", 0.129, 0.5352, 0.0933], ["C", "2i", 0.1494, 0.0807, 0.4087], ["C", "2i", 0.1756, 0.2188, 0.4526], ["C", "2i", 0.2245, 0.2762, 0.0702], ["C", "2i", 0.2551, 0.5945, 0.1929], ["H", "2i", 0.0281, 0.0712, 0.7177], ["H", "2i", 0.0324, 0.7345, 0.089], ["H", "2i", 0.0672, 0.4152, 0.4339], ["H", "2i", 0.1922, 0.6813, 0.7258], ["H", "2i", 0.2455, 0.9173, 0.79], ["H", "2i", 0.2445, 0.0076, 0.4423], ["H", "2i", 0.3875, 0.3969, 0.191], ["H", "2i", 0.3742, 0.0517, 0.0875], ["H", "2i", 0.4098, 0.4366, 0.6556], ["H", "2i", 0.3865, 0.065, 0.9213], ["H", "2i", 0.4073, 0.7677, 0.3404], ["B", "2i", 0.3334, 0.2765, 0.5547], ["O", "2i", 0.1729, 0.163, 0.0169], ["O", "2i", 0.228, 0.7147, 0.2278], ["O", "2i", 0.2974, 0.4079, 0.5932], ["O", "2i", 0.3792, 0.2911, 0.1505], ["O", "2i", 0.3884, 0.5167, 0.2375], ["O", "2i", 0.4901, -0.0021, 0.1229], ["O", "2i", 0.4962, 0.1923, 0.596], ["N", "2i", 0.1146, 0.8771, 0.7237]], "relaxed_in": "r²SCAN+rVV10", "starting_structure": "a measured one from the Crystallography Open Database"}, "values": {"refractive_index_at_long_wavelengths": 1.76, "electronic_permittivity": 3.08, "refractive_index_at_589_nm": 1.8, "refractive_index_at_589_nm_by_polarisation": {"at 28° from a": 1.51, "at 11° from b": 1.93, "at 26° from c": 1.93}, "birefringence_at_long_wavelengths": 0.386, "birefringence_at_589_nm": 0.428, "abbe_number": 22, "onset_of_direct_absorption_at_1_per_μm_eV": 4.06, "onset_above_band_gap_eV": 0.43, "onset_of_direct_absorption_at_10_per_μm_eV": 4.1, "direct_absorption_at_589_nm_per_μm": 0, "efficiency_of_an_ideal_solar_cell_0.5_μm_thick_by_direct_absorption_percent": 0.0}, "ground_state": {"method": "r²SCAN+rVV10", "program": "dft", "energy_above_hull_meV_per_atom": 185, "magnetic_order": "none"}, "notes_on_the_results": {"notes": ["Every transition is moved up by 0.88 eV, which makes the least direct gap 3.95 eV, as in HSE06. The band gap in HSE06 is 3.63 eV, and without phonons nothing is absorbed between the two.", "The transition across r²SCAN+rVV10's least direct gap, at the zone-boundary point k = (0.5, 0, 0), is forbidden or nearly so: its Kane energy 2|p|²/m is under 0.01 eV. The first transition at that point whose mean Kane energy is 1 eV or more lies 1.52 eV higher.", "Some polarisation reaches 1 per μm at 4.05 eV, and at 4.64 eV all of them do, a spread of 0.59 eV. The first polarisation lies at 38° from c and the last nearly perpendicular to the bc plane, 60° apart.", "Up to 11 eV, the mean ε₂, smoothed by 0.1 eV, has 7 peaks, of which the lowest in energy and the most prominent are 0.72 at 4.2 eV, 3.3 at 4.9 eV, 3.7 at 6.3 eV and 1.7 at 7.2 eV.", "The remaining notes are on the crystal's structure and ground state.", "Its volume ends 5% smaller than in the measured structure from which it began. The calculation leaves out thermal and zero-point expansion."]}, "run_times": {"this_property": ["HSE06 single point with band energies (60 atoms, 24 k-points, bands at 4 k-points): 34 s on 32 vCPUs (Intel Xeon).", "r²SCAN+rVV10 single point with independent-particle optics (60 atoms, 42 k-points, 236 bands, k·p interpolation between the k-points): 53 s on 16 vCPUs (AMD EPYC).", "r²SCAN+rVV10 single point with independent-particle optics (60 atoms, 42 k-points, 1 k-point for the optics, 81 empty bands): 30 s on 16 vCPUs (AMD EPYC).", "Together these used 40 vCPU-minutes."]}}